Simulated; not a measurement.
{"formula": "Sc2BC2", "space_group": "I4/mmm", "property": "optical response and colour of a metal", "method": {"name": "r²SCAN", "program": "dft", "known_error": "In our tests on 21 metals, its reflectance near 633 nm missed the measured one by 4 percentage points in the median, but by 19 to 28 in copper, TiN and AuAl₂, and in an earlier test by 38 in VN."}, "notes": ["The spectrum is that of independent particles, without local fields or spin–orbit coupling. The free electrons' damping isn't calculated, but taken as 0.1 eV. The transitions between bands are smeared by 0.1 eV, and their lifetimes, which would smooth peaks and dips, are left out.", "A reflectance is a flat surface's at normal incidence, and the colour is that of its mirror reflection in daylight. They and ε are means over polarisations. The film is free-standing and has that mean ε, and the sunlight is AM1.5G. The sphere is far smaller than the wavelength, and a value for a range is a mean over photon energy.", "The lowest plasmon is taken as the first energy at which ε₁ rises through zero with an ε₂ under 2, or under 5 if that zero is sharp. The strongest peak of energy loss can lie far higher."], "values": {"unscreened_plasma_energy_of_free_electrons_eV": 3.85, "least_unscreened_plasma_energy_over_polarisations_eV": 2.94, "polarisation_of_plasmon_and_onset": "along c", "lowest_plasmon_eV": 4.64, "interband_onset_eV": null, "width_of_clear_window_above_plasmon_eV": 0.0, "reflectance_percent": {"450 nm": 31, "550 nm": 40, "633 nm": 37, "650 nm": 37}, "permittivity_at_633_nm": {"ε1": 4.1, "ε2": 9.2}, "interband_ε2": {"0.5 eV": 10, "0.75 eV": 7.7, "1 eV": 8.7, "1.25 eV": 11, "1.5 eV": 9.8, "2 eV": 8.9, "3 eV": 7.1, "5 eV": 6.5}, "colour_CIELAB": {"L*": 68, "a*": -5, "b*": 9, "C*": 10}, "sunlight_absorbed_by_an_opaque_piece_percent": 59, "daylight_through_a_10_nm_film_percent": 42, "width_of_hyperbolic_range_eV": 0.0, "absorption_of_a_small_sphere_in_water_um2_per_um3": {"400 to 700 nm": 17, "700 to 1350 nm": 8.1}, "mean_interband_ε2_from_800_to_2500_nm": 9.3}, "structure": {"cell": {"a": 3.334, "c": 10.655}, "sites": [["Sc", "4e", 0, 0, 0.3476], ["B", "2a", 0, 0, 0], ["C", "4e", 0, 0, 0.1386]], "relaxed_in": "r²SCAN", "starting_structure": "a calculated one from the Materials Project"}, "ground_state": {"method": "r²SCAN", "program": "dft", "energy_above_hull_meV_per_atom": 0, "magnetic_order": "none"}, "notes_on_the_results": {"notes": ["The free electrons' plasma energy is 3.85 eV (2.9 across c and 5.2 along c). The plasmon is given for light polarised along c, where the crystal conducts best. That polarisation's ε₁ first rises through zero at 2.44 eV, but with an ε₂ of 8.6 that is too damped to count as a plasmon. The lowest zero that is sharp, or has little loss, is the plasmon at 4.64 eV. By axis, the lowest plasmons are: none under 8 eV (a zero at 0.91 eV is too damped) across c and 4.64 eV (a zero at 2.44 eV is too damped) along c.", "Up to 8 eV, the mean ε₂ of the transitions between bands has local peaks of 11 at 1.2 eV, 9.0 at 3.8 eV and 8.8 at 5.6 eV. For light polarised along c, the ε₂ of the transitions between bands is already over 1 at 0.3 eV, the lowest energy that is looked at, so no onset is given. It is over 1 at the plasmon, so no clear window, in which it would stay under 1, opens there.", "At 633 nm, by axis, ε is 6.7 + 7.5i across c and −0.99 + 13i along c. Depending on the polarisation, it reflects 31% across c and 48% along c, a contrast of 16 points by the unrounded values.", "Between 0.5 and 5 eV, a small sphere of it in water absorbs with its most prominent peak at 4.40 eV, where its cross-section for each volume is 49 μm² per μm³ and ε is −1.8 + 4.2i for the polarisation that absorbs most. The sphere's plasmon needs ε₁ near −3.5 and a small ε₂.", "From 0.92 eV to 2.44 eV, ε₁ is negative for one polarisation and positive for another, and that is the widest of several such stretches. But to count as hyperbolic it has to be larger in size than ε₂ in both, and no such range is 0.05 eV wide. Within that stretch it comes nearest at 1.32 eV, where ε is 6.1 + 7.3i across c and −5.8 + 19i along c."]}, "run_times": {"this_property": ["r²SCAN single point with independent-particle optics (5 atoms, 972 k-points, 30 empty bands): 3.4 min on 4 vCPUs (AMD EPYC)."]}}